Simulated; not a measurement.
{"formula": "FeRhCu", "space_group": "P4/nmm", "property": "electric field gradients and quadrupole couplings", "method": {"name": "r²SCAN", "program": "dft", "known_error": "In our tests on 74 crystals, none a known magnet or with a U, 83 quadrupole couplings lay typically 10% from the measured ones, but small ones can be far off, and in four salts with nearly degenerate d orbitals Fe's Mössbauer splittings were mostly 1.6 to 3 times too large."}, "notes": ["The gradients are for atoms at rest. Vzz is the tensor's principal value of largest size. A coupling is the size of eQVzz/h, for the isotope's tabulated quadrupole moment Q (Stone, IAEA, INDC(NDS)-0833, 2021).", "The gradients are those of the magnetic state, whose order, uneven filling of the orbitals or slight distortion can give a site a gradient or an asymmetry that the structure's symmetry forbids. Where it makes a site's atoms differ, the largest is given. An NQR line leaves out the hyperfine field of that order, which would split it.", "The remaining notes are on the crystal's structure and ground state.", "r²SCAN puts the magnetic metals Cr, Fe and Co too low in energy beside many of their compounds, so one that has been made can seem unstable, most of all where that element is among its competing phases.", "r²SCAN can give a metal moments that are too large, or that the real one lacks, and can choose the wrong order."], "caution": "Some of these results are doubtful; see the notes after them.", "structure": {"origin_choice": 2, "cell": {"a": 2.951, "c": 8.697}, "sites": [["Fe", "2c", 0.25, 0.25, 0.0846], ["Rh", "2c", 0.25, 0.25, 0.7508], ["Cu", "2c", 0.25, 0.25, 0.4274]], "relaxed_in": "r²SCAN", "starting_structure": "a calculated one from the Alexandria database"}, "values": {"sites": {"Fe": {"Vzz_1e21_V_per_m2": -0.33, "asymmetry": 0.0}, "Rh": {"Vzz_1e21_V_per_m2": 4.15, "asymmetry": 0.0}, "Cu": {"Vzz_1e21_V_per_m2": 0.49, "asymmetry": 0.0, "Vzz_axis": "along c", "isotope": "63Cu", "quadrupole_coupling_size_MHz": 2.6, "highest_NQR_line_MHz": 1.3}}}, "ground_state": {"method": "r²SCAN", "program": "dft", "energy_above_hull_meV_per_atom": 78, "magnetic_order": "ferromagnetic"}, "notes_on_the_results": {"notes": ["By Löwdin's projections, Cu's d orbitals hold 9.76 electrons, and dxy + dx²−y² − (dxz + dyz)/2 − dz² is +0.02, with z along the axis of Vzz. These counts move charge from anions to cations, so they compare only between sites with like neighbours, and to about 0.03 electron. A positive imbalance makes Vzz more positive, but uneven p orbitals, which aren't counted, often outweigh it.", "At Fe and Rh, a coarser mesh of k-points may change the gradient by up to a quarter, or by 0.04 × 10²¹ V/m² where it is small.", "The remaining notes are on the crystal's structure and ground state.", "The ground state leaves out spin–orbit coupling, which is strong on Rh, and can change or remove the moments, and with them the order and any gap."]}, "run_times": {"this_property": ["r²SCAN single point with electric field gradients (6 atoms, 5,292 k-points, spin-polarised): 55 s on 16 vCPUs (AMD EPYC).", "r²SCAN single point with electric field gradients (6 atoms, 2,250 k-points, spin-polarised): 64 s on 4 vCPUs (AMD EPYC).", "r²SCAN single point (6 atoms, 1,152 k-points, spin-polarised): 50 s on 4 vCPUs (AMD EPYC).", "Together these used 22 vCPU-minutes."]}}